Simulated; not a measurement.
{"formula": "BeZnGe2As4", "space_group": "I-4", "property": "core-level binding energy in X-ray photoemission", "of": {"line": "Be 1s"}, "method": {"name": "HSE06 without the valence electrons' spin–orbit coupling, with a core electron taken out of one atom in a supercell of 64 atoms, and the valence electrons relaxed (ΔSCF)", "program": "dft", "known_error": "In our tests without moments, this calculation in HSE06 missed 25 measured lines of B to Ti by 0.45 eV on average, mostly on the low side."}, "notes": ["The hole leaves the supercell charged. The DFT code adds 0.15 eV for its periodic images, with the electrons' permittivity of 12.1 to 12.3 that it gives in r²SCAN.", "Counted from the valence band's top, an energy tells as much of that top as of the atom's charge, and a spectrum that is counted from the Fermi level would lie higher.", "The energies are the calculation's own, with no measured line to set their scale. In the supercell, the DFT code's search for a lower state of the electrons was off. Satellites, vibrations and surfaces are left out."], "values": {"binding_energy_from_the_valence_band_top_eV": 111.74, "counted_from": "the valence band's top"}, "structure": {"cell": {"a": 5.53, "c": 11.049}, "sites": [["Be", "2a", 0, 0, 0], ["Zn", "2c", 0, 0.5, 0.25], ["Ge", "2b", 0, 0, 0.5], ["Ge", "2d", 0, 0.5, 0.75], ["As", "8g", 0.2363, 0.2369, 0.12]], "relaxed_in": "r²SCAN", "starting_structure": "a calculated one from the Open Quantum Materials Database"}, "ground_state": {"method": "r²SCAN", "program": "dft", "energy_above_hull_meV_per_atom": 9, "magnetic_order": "none"}, "notes_on_the_results": {"notes": ["The same calculation in plain r²SCAN gives 112.30 eV. Part of that difference is the core's own, and alike in all of the element's crystals.", "The remaining notes are on the crystal's structure and ground state.", "At its size, the gap in r²SCAN is typically 20 to 40% too narrow, by our tests, and can be under half the real one."]}, "run_times": {"this_property": ["HSE06 single point (8 atoms, 72 k-points): 22 s on 16 vCPUs (AMD EPYC).", "r²SCAN DFPT permittivity and Born charges with their ground state (8 atoms, 200 k-points, 10×10×10 k-mesh for the density and further k-points of its own for the field's response): 89 s on 16 vCPUs (AMD EPYC).", "pydefect, image-charge correction: 1 s on 4 vCPUs (Intel Xeon).", "HSE06 ΔSCF core-level binding energy from a ground state and a spin-polarised core-hole run (64 atoms, 9 k-points): 33 min on 32 vCPUs (AMD EPYC).", "r²SCAN single point (8 atoms, 72 k-points): 9 s on 4 vCPUs (AMD EPYC).", "r²SCAN ΔSCF core-level binding energy from a ground state and a spin-polarised core-hole run (64 atoms, 9 k-points): 3.0 min on 16 vCPUs (AMD EPYC).", "Together these used 19 vCPU-hours."]}}